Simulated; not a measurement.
{"formula": "Ti5Ru4Au", "space_group": "P4/mmm", "property": "optical response and colour of a metal", "method": {"name": "r²SCAN", "program": "dft", "known_error": "In our tests on 21 metals, its reflectance near 633 nm missed the measured one by 4 percentage points in the median, but by 19 to 28 in copper, TiN and AuAl₂, and in an earlier test by 38 in VN."}, "notes": ["The spectrum is that of independent particles, without local fields or spin–orbit coupling. The free electrons' damping isn't calculated, but taken as 0.1 eV. The transitions between bands are smeared by 0.1 eV, and their lifetimes, which would smooth peaks and dips, are left out.", "A reflectance is a flat surface's at normal incidence, and the colour is that of its mirror reflection in daylight. They and ε are means over polarisations. The film is free-standing and has that mean ε, and the sunlight is AM1.5G. The sphere is far smaller than the wavelength, and a value for a range is a mean over photon energy.", "The lowest plasmon is taken as the first energy at which ε₁ rises through zero with an ε₂ under 2, or under 5 if that zero is sharp. The strongest peak of energy loss can lie far higher. Over 8 eV ε₁ often grazes zero, so the plasmon can be many eV wide, and another zero could have counted. Its energy hasn't been tested against measurement."], "structure": {"cell": {"a": 3.058, "c": 16.003}, "sites": [["Ti", "1a", 0, 0, 0], ["Ti", "2g", 0, 0, 0.1919], ["Ti", "2g", 0, 0, 0.3839], ["Ru", "2h", 0.5, 0.5, 0.0959], ["Ru", "2h", 0.5, 0.5, 0.2888], ["Au", "1d", 0.5, 0.5, 0.5]], "relaxed_in": "r²SCAN", "starting_structure": "a calculated one from the Alexandria database"}, "values": {"unscreened_plasma_energy_of_free_electrons_eV": 3.74, "least_unscreened_plasma_energy_over_polarisations_eV": 2.68, "polarisation_of_plasmon_and_onset": "across c", "lowest_plasmon_eV": 11.35, "interband_onset_eV": null, "reflectance_percent": {"450 nm": 59, "550 nm": 56, "633 nm": 55, "650 nm": 54}, "permittivity_at_633_nm": {"ε1": 16, "ε2": 29}, "interband_ε2": {"0.5 eV": 64, "0.75 eV": 35, "1 eV": 26, "1.25 eV": 28, "1.5 eV": 23, "2 eV": 30, "3 eV": 26, "5 eV": 13}, "colour_CIELAB": {"L*": 80, "a*": 1, "b*": -2, "C*": 2}, "sunlight_absorbed_by_an_opaque_piece_percent": 43, "daylight_through_a_10_nm_film_percent": 14, "width_of_hyperbolic_range_eV": 0.0, "absorption_of_a_small_sphere_in_water_um2_per_um3": {"400 to 700 nm": 7.9, "700 to 1350 nm": 4.1}, "mean_interband_ε2_from_800_to_2500_nm": 33}, "ground_state": {"method": "r²SCAN", "program": "dft", "energy_above_hull_meV_per_atom": 47, "magnetic_order": "none"}, "notes_on_the_results": {"notes": ["The free electrons' plasma energy is 3.74 eV (4.2 across c and 2.7 along c). The plasmon is given for light polarised across c, where the crystal conducts best. That polarisation's ε₁ first rises through zero at 0.91 eV, but with an ε₂ of 24 that is too damped to count as a plasmon. The lowest zero that is sharp, or has little loss, is the plasmon at 11.35 eV.", "Up to 8 eV, the mean ε₂ of the transitions between bands has a local peak of 32 at 2.7 eV. For light polarised across c, the ε₂ of the transitions between bands is already over 1 at 0.3 eV, the lowest energy that is looked at, so no onset is given. A clear window, in which it stays under 1 just above the plasmon, is looked for only where the plasmon lies under 5 eV.", "At 633 nm, depending on the polarisation, it reflects 56% across c and 52% along c, a contrast of 4 points.", "The absorption of a small sphere of it in water has no strong, clear peak between 0.5 and 5 eV, but rises to 36 μm² per μm³ by 5 eV. The sphere's plasmon needs ε₁ near −3.5 and a small ε₂.", "From 2.79 eV to 3.03 eV, ε₁ is negative for one polarisation and positive for another, and that is the widest of several such stretches. But to count as hyperbolic it has to be larger in size than ε₂ in both, and no such range is 0.05 eV wide. Within that stretch it comes nearest at 2.84 eV, where ε is −1.1 + 28i across c and 5.5 + 29i along c."]}, "run_times": {"this_property": ["r²SCAN single point with independent-particle optics (10 atoms, 392 k-points, 164 bands, k·p interpolation between the k-points): 3.0 min on 4 vCPUs (AMD EPYC)."]}}